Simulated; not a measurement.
{"formula": "Pd2Te3", "space_group": "P-3m1", "property": "surface energy and work function", "of": {"face": "(1 0 -1 1)", "termination": "half a plane of Pd, with Te at 0.26 Å, Te at 0.86 Å, Pd at 1.10 Å and Te at 1.50 Å beneath it as cut"}, "method": {"name": "r²SCAN+rVV10 on a slab", "program": "dft", "known_error": "In our r²SCAN tests, work functions were 0.2 eV too low on average and up to 0.7 (37 faces of 16 crystals), and five elements' mean surface energies within 21% of measurement; compounds' are untested."}, "notes": ["The surface stress is rough: in our test on one face of a metal, it went from 0.8 to 1.9 N/m with the mesh and the thickness.", "Layers, chains or molecules can stay where the learned potential left them, with forces under the limit, so the outer atoms' moves are unsure.", "The cut leaves half of one plane on each side, and a face that ends in a whole plane can have very different values.", "The cut breaks 13.4 Pd–Te (2.72 to 2.79 Å) bonds per nm², for the two new faces together.", "The slab is bare and stoichiometric. A learned potential (PET-OMat) chose its cut and starting positions, from which r²SCAN+rVV10 relaxed it. A reconstruction may have been missed, and no other thickness was tried.", "The values leave out spin–orbit coupling."], "caution": "The crystal's structure or ground state is in some doubt; see the notes after the results.", "structure": {"cell": {"a": 4.097, "c": 15.978}, "sites": [["Pd", "1a", 0, 0, 0], ["Pd", "1b", 0, 0, 0.5], ["Pd", "2c", 0, 0, 0.1832], ["Te", "2d", "1/3", "2/3", 0.0926], ["Te", "2d", "1/3", "2/3", 0.4154], ["Te", "2d", "1/3", "2/3", 0.7331]], "relaxed_in": "r²SCAN+rVV10", "starting_structure": "a calculated one from the Open Quantum Materials Database", "slab": {"atoms": 60, "thickness_A": 10.4, "surface_cell": {"a": 8.19, "b": 16.49, "gamma": 82.9}}}, "values": {"surface_energy_J_per_m2": 0.78, "work_function_eV": 4.91, "tensile_surface_stress_averaged_over_directions_N_per_m": 0.8, "outer_atoms_move_out_from_slab_middle_A": {"Pd": -0.39}}, "ground_state": {"method": "r²SCAN+rVV10", "program": "dft", "energy_above_hull_meV_per_atom": 13, "magnetic_order": "none"}, "notes_on_the_results": {"notes": ["Another cut of this face gives 0.69 J/m², as the mean of its two sides.", "The remaining notes are on the crystal's structure and ground state.", "Only estimates put some other structures of this formula higher, so one may still be lower. They rest on stored DFT results in the DFT code's r²SCAN, shifted by a fit to the scale of the DFT code's r²SCAN+rVV10. Only the shift depends on structures that a learned potential relaxed."]}, "run_times": {"this_property": ["The learned potential PET-OMat, first guess at the structure, which DFT may not use (10 atoms): 9 s on 4 vCPUs (AMD EPYC).", "The learned potential PET-OMat, screening and relaxations of candidate slabs, 3 runs (at most 112 atoms): from 68 s (1 face) to 4.0 min (14 faces) on 16 vCPUs (AMD EPYC), summing to 8.1 min.", "r²SCAN+rVV10 relaxation in a fixed cell, 4 runs (cell with vacuum): from 11 s (10 atoms, 81 k-points, 4 steps) to 3.6 min (60 atoms, 15 k-points, 7 steps) on 16 vCPUs (AMD EPYC), summing to 6.4 min.", "r²SCAN+rVV10 single point (10 atoms, 196 k-points, cell with vacuum): 32 s on 4 vCPUs (AMD EPYC).", "r²SCAN+rVV10 single point, 7 runs: from 13 s (10 atoms, 980 k-points) to 2.5 min (60 atoms, 28 k-points, cell with vacuum) on 16 vCPUs (AMD EPYC), summing to 8.0 min.", "Together these used 6.0 vCPU-hours.", "These runs were for 4 cuts of its faces together."]}}